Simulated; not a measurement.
{"what": "The passage of one Ru atom through graphene with no defect.", "series": ["Metals through graphene with no defect (the metal changes)", "Ru through graphene with no defect, under biaxial tension (the strain changes)", "Ru through openings in graphene (the opening changes)", "Ru through sheets with no defect (the sheet changes)"], "method": "Plane-wave PAW DFT in our DFT code, with a smooth cutoff about 450 eV, Gaussian smearing of 0.05 eV, a dipole correction and a search for lower electronic states at each minimum and top. Structures, and every value that names no other method, are from r²SCAN+rVV10 on a shifted 2×2 k-mesh, at its own lattice constant. The values of HSE06+rVV10, rev-vdW-DF2, RPBE are single points at those structures, and not their own minima or saddles. HSE06's rVV10 has our DFT code's own fitted damping. RPBE has no dispersion. Each value under energies includes the change that r²SCAN+rVV10 gave on a shifted 4×4 k-mesh. The periodic cell is neutral, with one guest, and the sheet free-standing, with no substrate, metal film or field. Energies are static, with no zero-point or thermal terms, and with collinear spin and no spin–orbit coupling.", "search": "The learned potential PET-MAD-S 1.6 proposed the structures: it dropped the atom on up to ten spots of each face (or of one, where they're alike) and put it at 16 random places in the sheet, all within 2.3 Å of the cell's middle, and relaxed 8 ways through, of which 1 had its minima relaxed in DFT. The minima and tops given here were then relaxed in r²SCAN+rVV10, with every atom free and the cell fixed, the tops by a climbing elastic band. The atom was also dropped on any of the usual sites that those lacked in r²SCAN+rVV10 itself. The path is the lowest over all those hops, which may be joined through copies by symmetry. Hops that looked far lower than the highest weren't climbed. No path was tried on which the atom stays behind in place of one of the sheet's, so a lower route may exist.", "lab_check": "The barriers are unchecked, as we found no measured one for a metal's passage through a known opening. Against related measurements, mostly on supported sheets or bulk crystals, r²SCAN+rVV10 missed two of our marks. Taking a top under the free atom's energy plus 0.3 eV as passable, it gave 4 of 5 reported outcomes (3 of them inferred with DFT's help), but not the only one that was blocked, Au at bilayer silica. For K on graphene it gave a binding 46% (0.46 eV) stronger, and a height just over 7% lower, than those on graphite, against marks of 25% and 7%. It met our marks on 6 bond lengths in graphene's holes (1.2% off on average; 4 are EXAFS fits of N-doped carbon powders) and on adatoms' sites and magnetism (5 of 6 right, but not Co's site).", "known_errors": "The search can miss a lower path or minimum. A second one, with other random starts and twice the effort, moved 5 of 58 random cases' barriers by over 0.1 eV: one down by 0.4 eV (53%), and four up by 8 to 14%. Another learned potential led DFT to a barrier over 0.1 eV lower in 2 of 27 (by 4 to 5%), and to such a deeper minimum in 1 of 28 (by 7% of its binding). Cells about twice as large moved 10 barriers by 0.05 eV on average (1.5% of their mean, but 45% of the smallest), and their binding energies by up to 7%, though the cases that depend most on the k-mesh weren't among them. In 4 cases VASP, on the same structures, differed by up to 0.02 eV in the barrier (at most 8%) and up to 0.13 eV in the binding energy (29% of that one).", "definitions": "A minimum counts if the guest has pulled none of the sheet's atoms from its place, or else only where no other was found. A landing is the lowest such one that an atom dropped from that side relaxed into, which can lie within the sheet, or at which the proposed paths stopped at over 0.5 Å from the middle on that side, if the way from there has the same top. A barrier is the path's top over that landing, so it leaves out the energy to get away again afterwards. The binding energy is the free atom's and the empty sheet's, less that of the deepest minimum that counts, which needn't lie on the path. A height is over the sheet's middle plane, as that lies about the atom. The solid metal is hcp Ru.", "empty_sheet": {"cell": "C72", "unstrained_lattice_constant_A": 2.455, "faces_are_alike": true, "widest_straight_channel_radius_to_the_nuclei_A": 1.42, "buckling_A": 0.02, "cell_moment_muB": {"r²SCAN+rVV10": 0.0, "HSE06+rVV10": 0.0, "rev-vdW-DF2": 0.0, "RPBE": 0.0}, "work_function_of_the_upper_face_eV": 4.26}, "free_atom_moment_muB": {"r²SCAN+rVV10": 4.0, "HSE06+rVV10": 4.0, "rev-vdW-DF2": 4.0, "RPBE": 4.0}, "energies": {"barrier_from_above_eV": {"r²SCAN+rVV10": 7.67, "HSE06+rVV10": 8.49, "rev-vdW-DF2": 7.3, "RPBE": 7.24}, "binding_energy_eV": {"r²SCAN+rVV10": 1.44, "HSE06+rVV10": 1.36, "rev-vdW-DF2": 1.83, "RPBE": 0.92}, "top_over_the_free_atom_eV": {"r²SCAN+rVV10": 6.23, "HSE06+rVV10": 7.13, "rev-vdW-DF2": 5.47, "RPBE": 6.32}, "deepest_minimum_over_the_solid_metal_eV": {"r²SCAN+rVV10": 5.23}, "top_over_the_solid_metal_eV": {"r²SCAN+rVV10": 12.9}}, "agreement": {"barrier_from_above": "The 4 functionals span 1.25 eV (16% of r²SCAN+rVV10's value), and agree on the sign.", "binding_energy": "The 4 functionals span 0.91 eV (63% of r²SCAN+rVV10's value), and agree on the sign.", "top_over_the_free_atom": "The 4 functionals span 1.66 eV (27% of r²SCAN+rVV10's value), and agree on the sign."}, "rates": {"about": "log₁₀ of the passages a second of an atom at the upper landing, by Arrhenius's law with an assumed, and not calculated, attempt frequency of 10¹³ per second. It leaves out getting away on the far side, and the atom's leaving by easier ways.", "at_100_C": {"r²SCAN+rVV10": -90.6, "HSE06+rVV10": -101.7, "rev-vdW-DF2": -85.6, "RPBE": -84.8, "spread_in_decades": 16.9}, "at_400_C": {"r²SCAN+rVV10": -44.4, "HSE06+rVV10": -50.6, "rev-vdW-DF2": -41.7, "RPBE": -41.2, "spread_in_decades": 9.4}}, "landing_from_above": {"height_A": 1.73, "nearest_neighbours_A": {"C": [2.25, 2.25, 2.25, 2.25, 2.25, 2.25]}, "guest_hirshfeld_moment_muB": 1.72, "guest_bader_charge_e": 0.47, "largest_move_of_a_sheet_atom_A": 0.04, "cell_moment_muB": {"r²SCAN+rVV10": 2.0, "HSE06+rVV10": 2.0, "rev-vdW-DF2": 2.0, "RPBE": 2.0}, "work_function_of_the_upper_face_eV": 3.82}, "top_of_the_path": {"height_A": -0.01, "nearest_neighbours_A": {"C": [1.92, 1.92, 1.99, 2.04, 2.21, 2.23, 2.39, 2.42]}, "guest_hirshfeld_moment_muB": 0.6, "guest_bader_charge_e": 0.89, "sheet_bonds_opened": ["C–C from 1.42 to 3.12 Å", "C–C from 1.42 to 3.22 Å"], "largest_move_of_a_sheet_atom_A": 2.07, "cell_moment_muB": {"r²SCAN+rVV10": 2.0, "HSE06+rVV10": 2.0, "rev-vdW-DF2": 0.0, "RPBE": 2.0}, "work_function_of_the_upper_face_eV": 4.52, "energy_of_bending_the_sheet_alone_eV": 13.89}, "path": {"about": "From above to below, in r²SCAN+rVV10, without the finer mesh. Energies count from the landing from above, and the images' include the smearing's entropy.", "steps": [{"minimum_eV": 0.0, "height_A": 1.73, "nearest_neighbours_A": {"C": [2.25, 2.25, 2.25, 2.25, 2.25, 2.25]}}, {"hop": "climbed", "top_eV": 7.68, "images_height_A": [1.73, 1.71, 1.41, 1.14, -0.01, -0.77, -1.24, -1.52, -1.26], "images_eV": [0.0, 0.28, 3.87, 5.54, 7.68, 6.57, 4.83, 5.12, 4.81], "images_cell_moment_muB": [2.0, 2.0, 0.0, 0.0, 2.0, 0.0, 0.0, 0.0, 0.0], "its_dips_relaxed": [{"minimum_eV": 4.81, "height_A": -1.28, "nearest_neighbours_A": {"C": [1.92, 1.92, 1.94, 1.94, 2.35, 2.35]}}]}, {"minimum_eV": 4.81, "height_A": -1.26, "nearest_neighbours_A": {"C": [1.91, 1.91, 1.94, 1.94, 2.35, 2.35]}}, {"hop": "climbed", "top_eV": 5.12, "images_height_A": [-1.26, -1.52, -1.88, -1.78, -1.73], "images_eV": [4.81, 5.12, 0.78, 0.13, 0.0], "images_cell_moment_muB": [0.0, 0.0, 2.0, 2.0, 2.0]}, {"minimum_eV": 0.0, "height_A": -1.73, "nearest_neighbours_A": {"C": [2.25, 2.25, 2.25, 2.25, 2.25, 2.25]}}]}, "structures": {"about": "Cartesian positions in Å, from r²SCAN+rVV10, of the guest and of 24 of the sheet's atoms about its way.", "cell": [[14.728, 0.0, 0.0], [-7.364, 12.755, 0.0], [0.0, 0.0, 14.0]], "empty": ["C 0.00 1.42 0.00", "C 1.23 0.71 0.01", "C -1.23 3.54 0.00", "C 0.00 2.83 0.00", "C 2.45 -2.83 0.00", "C 1.23 -0.71 0.01", "C 2.45 -1.42 0.01", "C 2.45 1.42 0.01", "C 3.68 0.71 0.01", "C 1.23 3.54 0.00", "C 2.45 2.83 0.01", "C 3.68 -0.71 0.01", "C -3.68 0.71 0.00", "C -2.45 -2.83 0.00", "C -1.23 -3.54 0.00", "C -3.68 -0.71 0.00", "C -2.45 -1.42 0.00", "C -2.45 1.42 0.00", "C -1.23 0.71 0.00", "C -2.45 2.83 -0.01", "C 0.00 -2.83 0.01", "C 1.23 -3.54 0.00", "C -1.23 -0.71 0.00", "C 0.00 -1.42 0.01"], "landing_from_above": ["Ru 0.00 0.00 1.71", "C 0.00 1.43 -0.01", "C 1.24 0.72 -0.02", "C -1.23 3.55 0.00", "C 0.00 2.85 0.00", "C 2.46 -2.84 -0.01", "C 1.24 -0.72 -0.02", "C 2.47 -1.43 0.00", "C 2.47 1.43 -0.01", "C 3.69 0.71 0.00", "C 1.23 3.55 -0.01", "C 2.46 2.84 -0.01", "C 3.69 -0.71 0.00", "C -3.69 0.71 0.01", "C -2.46 -2.84 -0.02", "C -1.23 -3.55 -0.03", "C -3.69 -0.71 0.00", "C -2.47 -1.43 -0.01", "C -2.47 1.43 0.00", "C -1.24 0.72 -0.01", "C -2.46 2.84 0.01", "C 0.00 -2.85 -0.02", "C 1.23 -3.55 -0.02", "C -1.24 -0.72 -0.02", "C 0.00 -1.43 -0.03"], "top_of_the_path": ["Ru -0.43 -0.72 -0.40", "C 0.01 1.46 0.46", "C 1.29 0.75 0.45", "C -1.22 3.57 0.27", "C 0.01 2.88 0.34", "C 2.44 -2.81 -0.15", "C 1.35 -0.65 0.31", "C 2.49 -1.39 0.12", "C 2.50 1.46 0.36", "C 3.72 0.73 0.28", "C 1.24 3.57 0.33", "C 2.48 2.87 0.34", "C 3.72 -0.69 0.19", "C -3.66 0.71 -0.12", "C -2.48 -2.90 -0.29", "C -1.28 -3.59 -0.28", "C -3.66 -0.69 -0.36", "C -2.47 -1.49 -0.71", "C -2.46 1.45 0.17", "C -1.26 0.81 0.42", "C -2.46 2.87 0.20", "C -0.07 -2.90 -0.71", "C 1.23 -3.51 -0.37", "C -1.62 -1.39 -1.91", "C -0.39 -2.07 -1.86"]}, "run_times": ["relaxation with r²SCAN+rVV10 in our DFT code (2 atoms): 4 s on 8 vCPUs (AMD EPYC).", "starting structures, relaxed by the learned potential PET-MAD-S 1.6 (72 atoms): 62 s on 4 vCPUs (AMD EPYC).", "r²SCAN+rVV10 relaxations in our DFT code, with searches for lower electronic states, 8 runs (72 to 73 atoms): 69 to 322 s each on 16 vCPUs (AMD EPYC).", "a search for resting places and paths, by the learned potential PET-MAD-S 1.6 (73 atoms): 948 s on 8 vCPUs (AMD EPYC).", "r²SCAN+rVV10 climbing elastic band in our DFT code, with a search for lower electronic states at its top, 2 runs (73 atoms): 590 to 2,179 s each on 16 vCPUs (AMD EPYC).", "single points in our DFT code, with searches for lower electronic states, by r²SCAN+rVV10, rev-vdW-DF2, RPBE, 4 runs (1 to 73 atoms): 30 to 402 s each on 16 vCPUs (AMD EPYC).", "HSE06+rVV10 single point in our DFT code, started from r²SCAN+rVV10's, with searches for lower electronic states, 3 runs (1 to 73 atoms): 24 to 44 s each on one H200.", "single points in our DFT code, with searches for lower electronic states, by r²SCAN+rVV10 (72 atoms): 194 s on 16 vCPUs (AMD EPYC).", "HSE06+rVV10 single point in our DFT code, started from r²SCAN+rVV10's, with searches for lower electronic states (72 atoms): 23 s on one H100.", "r²SCAN+rVV10 relaxation of the solid metal in our DFT code (2 atoms): 10 s on 8 vCPUs (AMD EPYC)."]}